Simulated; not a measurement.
{"series": "Core levels after adsorption of the methylaluminium chlorides on bare CoSi₂(111), ending in a Si–Co–Si trilayer", "what_changes": "the number of Cl", "about": "These values are gathered from the members' own records, and the series may have further members that aren't given here. A pair of members is compared in the methods that have both. The methods disagree on it if two put it in opposite orders, each by more than any stated margin, and it's otherwise too close to tell if one is within that margin. Signs are counted likewise. A percentage is null where the mean size is within the margin. Agreement between methods doesn't show that they're right.", "quantities": [{"quantity": "Al 2p3/2 binding energy from the Fermi level, in eV", "methods_and_checks": ["Plane-wave PAW DFT in VASP 6.6.1, as the difference of total energies with and without a core hole, corrected on a surface for the hole's periodic images. Each functional takes the same structure, which r²SCAN+rVV10 in our DFT code relaxed, mostly from a learned potential's proposal. Each element's binding energies are tied to one measured line, so the functionals' agreement on their size shows little, and it's their changes between members that test them. The runs have a frozen core, and on our test molecules r²SCAN's 2p shifts of Al, Si, P and S were on average 6 to 7% larger than all-electron PySCF's, by up to 0.6 eV, and some metals' were off by as large a share or more. A small shift whose initial- and final-state parts nearly cancel can be off by a larger one. A member with unlike atoms of an element gives the sort that its note names. Unless the quantity names an element, that atom can be of another element from one member to the next, as the one that binds comes first. Outside metals each face has its own zero, its vacuum level, so a change of binding energy between faces includes that of their potentials, and spectra wouldn't show it as it stands. Members can differ in their site and coverage, and their own records have the known errors."], "members": [{"member": "AlMe3", "note": "2p3/2 of Al in AlMe3, bonded to 3 C, and to Si and Co of the surface; its sort is unchecked against measurements", "r²SCAN": 72.51, "RPBE": 72.57, "PBEsol": 72.54}, {"member": "AlMe2Cl", "note": "2p3/2 of Al in AlMe2Cl, bonded to 2 C and Cl, and to Co of the surface; its sort is unchecked against measurements", "r²SCAN": 72.47, "RPBE": 72.53, "PBEsol": 72.5}, {"member": "AlMeCl2", "note": "2p3/2 of Al in AlMeCl2, bonded to C and 2 Cl, and to Co of the surface; its sort is unchecked against measurements", "r²SCAN": 73.48, "RPBE": 73.48, "PBEsol": 73.43}, {"member": "AlCl3", "note": "2p3/2 of Al in AlCl3, bonded to 3 Cl, and to Co of the surface; its sort is unchecked against measurements", "r²SCAN": 74.14, "RPBE": 74.08, "PBEsol": 74.02}], "agreement": {"margin": 0.1, "all methods": {"on_each_member's_sign": {"agree": 4, "disagree": 0}, "on_each_pair's_order": {"agree": 5, "disagree": 0, "too_close_to_tell": 1}}, "RPBE against r²SCAN": {"on_each_member's_sign": {"agree": 4, "disagree": 0}, "on_each_pair's_order": {"agree": 5, "disagree": 0, "too_close_to_tell": 1}, "mean_difference": 0.015, "mean_absolute_difference_as_percent_of_the_mean_size": 0.1, "mean_absolute_difference_in_changes_between_members_as_percent_of_their_mean_size": 7.0}, "PBEsol against r²SCAN": {"on_each_member's_sign": {"agree": 4, "disagree": 0}, "on_each_pair's_order": {"agree": 5, "disagree": 0, "too_close_to_tell": 1}, "mean_difference": -0.0275, "mean_absolute_difference_as_percent_of_the_mean_size": 0.1, "mean_absolute_difference_in_changes_between_members_as_percent_of_their_mean_size": 8.9}}}, {"quantity": "shift of the named atom's line from the free molecule's, in eV", "methods_and_checks": ["Plane-wave PAW DFT in VASP 6.6.1, as the difference of total energies with and without a core hole, corrected on a surface for the hole's periodic images. Each functional takes the same structure, which r²SCAN+rVV10 in our DFT code relaxed, mostly from a learned potential's proposal. Each element's binding energies are tied to one measured line, so the functionals' agreement on their size shows little, and it's their changes between members that test them. The runs have a frozen core, and on our test molecules r²SCAN's 2p shifts of Al, Si, P and S were on average 6 to 7% larger than all-electron PySCF's, by up to 0.6 eV, and some metals' were off by as large a share or more. A small shift whose initial- and final-state parts nearly cancel can be off by a larger one. A member with unlike atoms of an element gives the sort that its note names. Unless the quantity names an element, that atom can be of another element from one member to the next, as the one that binds comes first. Outside metals each face has its own zero, its vacuum level, so a change of binding energy between faces includes that of their potentials, and spectra wouldn't show it as it stands. Members can differ in their site and coverage, and their own records have the known errors."], "members": [{"member": "AlMe3", "note": "2p3/2 of Al in AlMe3, bonded to 3 C, and to Si and Co of the surface; counted from free AlMe3's Al bonded to 3 C; its sort is unchecked against measurements", "r²SCAN": -1.54, "RPBE": -1.65, "PBEsol": -1.58}, {"member": "AlMe2Cl", "note": "2p3/2 of Al in AlMe2Cl, bonded to 2 C and Cl, and to Co of the surface; counted from free AlMe2Cl's Al bonded to 2 C and Cl; its sort is unchecked against measurements", "r²SCAN": -2.69, "RPBE": -2.75, "PBEsol": -2.67}, {"member": "AlMeCl2", "note": "2p3/2 of Al in AlMeCl2, bonded to C and 2 Cl, and to Co of the surface; counted from free AlMeCl2's Al bonded to C and 2 Cl; its sort is unchecked against measurements", "r²SCAN": -2.77, "RPBE": -2.83, "PBEsol": -2.76}, {"member": "AlCl3", "note": "2p3/2 of Al in AlCl3, bonded to 3 Cl, and to Co of the surface; counted from free AlCl3's Al bonded to 3 Cl; its sort is unchecked against measurements", "r²SCAN": -3.21, "RPBE": -3.25, "PBEsol": -3.19}], "agreement": {"margin": 0.1, "all methods": {"on_each_member's_sign": {"agree": 4, "disagree": 0}, "on_each_pair's_order": {"agree": 5, "disagree": 0, "too_close_to_tell": 1}}, "RPBE against r²SCAN": {"on_each_member's_sign": {"agree": 4, "disagree": 0}, "on_each_pair's_order": {"agree": 5, "disagree": 0, "too_close_to_tell": 1}, "mean_difference": -0.0675, "mean_absolute_difference_as_percent_of_the_mean_size": 2.6, "mean_absolute_difference_in_changes_between_members_as_percent_of_their_mean_size": 4.1}, "PBEsol against r²SCAN": {"on_each_member's_sign": {"agree": 4, "disagree": 0}, "on_each_pair's_order": {"agree": 5, "disagree": 0, "too_close_to_tell": 1}, "mean_difference": 0.0025, "mean_absolute_difference_as_percent_of_the_mean_size": 0.9, "mean_absolute_difference_in_changes_between_members_as_percent_of_their_mean_size": 3.7}}}, {"quantity": "C 1s binding energy from the Fermi level, in eV", "methods_and_checks": ["Plane-wave PAW DFT in VASP 6.6.1, as the difference of total energies with and without a core hole, corrected on a surface for the hole's periodic images. Each functional takes the same structure, which r²SCAN+rVV10 in our DFT code relaxed, mostly from a learned potential's proposal. Each element's binding energies are tied to one measured line, so the functionals' agreement on their size shows little, and it's their changes between members that test them. The runs have a frozen core, and on our test molecules r²SCAN's 2p shifts of Al, Si, P and S were on average 6 to 7% larger than all-electron PySCF's, by up to 0.6 eV, and some metals' were off by as large a share or more. A small shift whose initial- and final-state parts nearly cancel can be off by a larger one. A member with unlike atoms of an element gives the sort that its note names. Unless the quantity names an element, that atom can be of another element from one member to the next, as the one that binds comes first. Outside metals each face has its own zero, its vacuum level, so a change of binding energy between faces includes that of their potentials, and spectra wouldn't show it as it stands. Members can differ in their site and coverage, and their own records have the known errors."], "members": [{"member": "AlMe3", "note": "1s of C in AlMe3, bonded to 3 H and Al, and to Co of the surface; its sort is unchecked against measurements", "r²SCAN": 283.73, "RPBE": 283.82, "PBEsol": 283.9}, {"member": "AlMe2Cl", "note": "1s of C in AlMe2Cl, bonded to 3 H and Al; its sort is unchecked against measurements", "r²SCAN": 282.51, "RPBE": 282.65, "PBEsol": 282.7}, {"member": "AlMeCl2", "note": "1s of C in AlMeCl2, bonded to 3 H and Al; its sort is unchecked against measurements", "r²SCAN": 283.03, "RPBE": 283.16, "PBEsol": 283.21}], "agreement": {"margin": 0.1, "all methods": {"on_each_member's_sign": {"agree": 3, "disagree": 0}, "on_each_pair's_order": {"agree": 3, "disagree": 0}}, "RPBE against r²SCAN": {"on_each_member's_sign": {"agree": 3, "disagree": 0}, "on_each_pair's_order": {"agree": 3, "disagree": 0}, "mean_difference": 0.12, "mean_absolute_difference_as_percent_of_the_mean_size": 0.0, "mean_absolute_difference_in_changes_between_members_as_percent_of_their_mean_size": 4.1}, "PBEsol against r²SCAN": {"on_each_member's_sign": {"agree": 3, "disagree": 0}, "on_each_pair's_order": {"agree": 3, "disagree": 0}, "mean_difference": 0.18, "mean_absolute_difference_as_percent_of_the_mean_size": 0.1, "mean_absolute_difference_in_changes_between_members_as_percent_of_their_mean_size": 1.6}}}, {"quantity": "shift from the substrate's own line, of a surface atom that the species has changed, in eV", "methods_and_checks": ["Plane-wave PAW DFT in VASP 6.6.1, as the difference of total energies with and without a core hole, corrected on a surface for the hole's periodic images. Each functional takes the same structure, which r²SCAN+rVV10 in our DFT code relaxed, mostly from a learned potential's proposal. Each element's binding energies are tied to one measured line, so the functionals' agreement on their size shows little, and it's their changes between members that test them. The runs have a frozen core, and on our test molecules r²SCAN's 2p shifts of Al, Si, P and S were on average 6 to 7% larger than all-electron PySCF's, by up to 0.6 eV, and some metals' were off by as large a share or more. A small shift whose initial- and final-state parts nearly cancel can be off by a larger one. A member with unlike atoms of an element gives the sort that its note names. Unless the quantity names an element, that atom can be of another element from one member to the next, as the one that binds comes first. Outside metals each face has its own zero, its vacuum level, so a change of binding energy between faces includes that of their potentials, and spectra wouldn't show it as it stands. Members can differ in their site and coverage, and their own records have the known errors."], "members": [{"member": "AlMe3", "note": "2p3/2 of surface Co bonded to 6 Si, and to C and Al of the species; its sort is unchecked against measurements", "r²SCAN": -0.16, "RPBE": -0.18, "PBEsol": -0.15}, {"member": "AlMe2Cl", "note": "2p3/2 of surface Co bonded to 7 Si, and to Al of the species; its sort is unchecked against measurements", "r²SCAN": 0.01, "RPBE": -0.01, "PBEsol": -0.01}, {"member": "AlMeCl2", "note": "2p3/2 of surface Co bonded to 7 Si, and to Al of the species; its sort is unchecked against measurements", "r²SCAN": 0.16, "RPBE": 0.13, "PBEsol": 0.13}, {"member": "AlCl3", "note": "2p3/2 of surface Co bonded to 7 Si, and to Al of the species; its sort is unchecked against measurements", "r²SCAN": 0.2, "RPBE": 0.17, "PBEsol": 0.16}], "agreement": {"margin": 0.1, "all methods": {"on_each_member's_sign": {"agree": 3, "disagree": 0, "too_close_to_tell": 1}, "on_each_pair's_order": {"agree": 5, "disagree": 0, "too_close_to_tell": 1}}, "RPBE against r²SCAN": {"on_each_member's_sign": {"agree": 3, "disagree": 0, "too_close_to_tell": 1}, "on_each_pair's_order": {"agree": 5, "disagree": 0, "too_close_to_tell": 1}, "mean_difference": -0.025, "mean_absolute_difference_as_percent_of_the_mean_size": 18.9, "mean_absolute_difference_in_changes_between_members_as_percent_of_their_mean_size": 3.3}, "PBEsol against r²SCAN": {"on_each_member's_sign": {"agree": 3, "disagree": 0, "too_close_to_tell": 1}, "on_each_pair's_order": {"agree": 5, "disagree": 0, "too_close_to_tell": 1}, "mean_difference": -0.02, "mean_absolute_difference_as_percent_of_the_mean_size": 18.9, "mean_absolute_difference_in_changes_between_members_as_percent_of_their_mean_size": 13.0}}}, {"quantity": "Cl 2p3/2 binding energy from the Fermi level, in eV", "methods_and_checks": ["Plane-wave PAW DFT in VASP 6.6.1, as the difference of total energies with and without a core hole, corrected on a surface for the hole's periodic images. Each functional takes the same structure, which r²SCAN+rVV10 in our DFT code relaxed, mostly from a learned potential's proposal. Each element's binding energies are tied to one measured line, so the functionals' agreement on their size shows little, and it's their changes between members that test them. The runs have a frozen core, and on our test molecules r²SCAN's 2p shifts of Al, Si, P and S were on average 6 to 7% larger than all-electron PySCF's, by up to 0.6 eV, and some metals' were off by as large a share or more. A small shift whose initial- and final-state parts nearly cancel can be off by a larger one. A member with unlike atoms of an element gives the sort that its note names. Unless the quantity names an element, that atom can be of another element from one member to the next, as the one that binds comes first. Outside metals each face has its own zero, its vacuum level, so a change of binding energy between faces includes that of their potentials, and spectra wouldn't show it as it stands. Members can differ in their site and coverage, and their own records have the known errors."], "members": [{"member": "AlMe2Cl", "note": "2p3/2 of Cl in AlMe2Cl, bonded to Al, and to Si of the surface; its sort is unchecked against measurements", "r²SCAN": 198.86, "RPBE": 198.88, "PBEsol": 198.91}, {"member": "AlMeCl2", "note": "2p3/2 of Cl in AlMeCl2, bonded to Al, and to Si of the surface; its sort is unchecked against measurements", "r²SCAN": 199.02, "RPBE": 199.03, "PBEsol": 199.05}, {"member": "AlCl3", "note": "2p3/2 of Cl in AlCl3, bonded to Al, and to Si of the surface; its sort is unchecked against measurements", "r²SCAN": 199.03, "RPBE": 199.03, "PBEsol": 199.06}], "agreement": {"margin": 0.1, "all methods": {"on_each_member's_sign": {"agree": 3, "disagree": 0}, "on_each_pair's_order": {"agree": 2, "disagree": 0, "too_close_to_tell": 1}}, "RPBE against r²SCAN": {"on_each_member's_sign": {"agree": 3, "disagree": 0}, "on_each_pair's_order": {"agree": 2, "disagree": 0, "too_close_to_tell": 1}, "mean_difference": 0.01, "mean_absolute_difference_as_percent_of_the_mean_size": 0.0, "mean_absolute_difference_in_changes_between_members_as_percent_of_their_mean_size": 11.8}, "PBEsol against r²SCAN": {"on_each_member's_sign": {"agree": 3, "disagree": 0}, "on_each_pair's_order": {"agree": 2, "disagree": 0, "too_close_to_tell": 1}, "mean_difference": 0.0367, "mean_absolute_difference_as_percent_of_the_mean_size": 0.0, "mean_absolute_difference_in_changes_between_members_as_percent_of_their_mean_size": 11.8}}}]}